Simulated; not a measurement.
{"formula": "Co2VGe", "space_group": "Fm-3m", "property": "orbital make-up of the electronic states", "method": {"name": "r²SCAN, with Löwdin's projections of the states", "program": "our DFT code", "known_error": "In our tests on 61 crystals, our DFT code and VASP agreed within 0.05 eV on a centre and 1 point on a share nine times in ten, but another choice of orbitals often changes a share by 10 to 60% of itself, and typically moves a centre by 0.1 eV, or by 0.3 for an early metal's d and 0.7 for a metal's p."}, "notes": ["Our DFT code projects the states on free atoms' orbitals, made orthogonal by Löwdin's method, and our own script averages over energy, so counts and shares are approximate.", "A shell's centre is the mean energy of the middle 80% of its filled states, over all its element's atoms, and its marks are the means around their 10% and 90% points. Its count includes its share of the bonds, so a formally empty shell has one too.", "Energies are from the Fermi level, and states are counted down to −12 eV, or −17 for V 3d, Ge 4s and Ge 4p. A shell may have gaps between its marks, so its centre is a mean and needn't be a level. Weight in a distant band can pull a mark far out, and the centre too.", "Densities of states are of both spins, and are converged to about 5%, except beside narrow peaks and in dips. Those at the Fermi level are averaged over about 0.1 eV, so beside a steep edge they take in its tail.", "The rest of the states lies in shells that aren't named, such as most elements' outer s, or in no orbital, as between the atoms. Most metals' empty p shells aren't projected on, so their neighbours' counts and shares take in part of that weight.", "The remaining notes are on the crystal's structure and ground state.", "r²SCAN puts the magnetic metals Cr, Fe and Co too low in energy beside many of their compounds, so one that has been made can seem unstable, most of all where that element is among its competing phases.", "r²SCAN can give a metal moments that are too large, or that the real one lacks, and can choose the wrong order."], "structure": {"cell": {"a": 5.724}, "sites": [["Co", "8c", 0.25, 0.25, 0.25], ["V", "4a", 0, 0, 0], ["Ge", "4b", 0.5, 0.5, 0.5]], "relaxed_in": "r²SCAN", "starting_structure": "a calculated one from the Materials Project"}, "values": {"filled_shells": {"Co 3d": {"electrons_per_atom": 7.9, "centre_eV": -2.75, "lower_mark_eV": -4.8, "upper_mark_eV": -1.4}, "V 3d": {"electrons_per_atom": 4.0, "centre_eV": -2.6, "lower_mark_eV": -5.5, "upper_mark_eV": -0.4}, "Ge 4s": {"electrons_per_atom": 1.4, "centre_eV": -10.71, "lower_mark_eV": -11.8, "upper_mark_eV": -6.9}, "Ge 4p": {"electrons_per_atom": 3.3, "centre_eV": -5.08, "lower_mark_eV": -7.0, "upper_mark_eV": -2.1}}, "states_at_the_fermi_level_per_eV_per_atom": 0.73, "mean_states_per_eV_per_atom_in_ranges_from_the_fermi_level": {"−1.5 to 0 eV": 0.58, "−0.3 to 0 eV": 0.48, "0 to 0.3 eV": 0.79, "0 to 1.5 eV": 1.19}, "shares_at_the_fermi_level_percent": {"V 3d": 76, "Co 3d": 19, "Ge 4p": 2, "the rest": 2}, "states_at_the_fermi_level_per_eV_per_atom_of_its_element": {"Co 3d": 0.28, "V 3d": 2.21, "Ge 4s": 0.013, "Ge 4p": 0.071}}, "ground_state": {"method": "r²SCAN", "program": "our DFT code", "energy_above_hull_meV_per_atom": 37, "magnetic_order": "ferromagnetic"}, "notes_on_the_results": {"notes": ["Within 1.5 eV of the Fermi level the density of states, per eV and atom and averaged over about 0.1 eV, is highest (2.40) at +0.95 eV. It stays above half of that from +0.78 to +1.48 eV. Within 1.5 eV of the Fermi level it is lowest (0.21) at −0.55 eV."]}, "run_times": {"this_property": ["Our DFT code, r²SCAN single point with density of states (4 atoms, 11×11×11 k-mesh, 20×20×20 k-mesh for the density of states, spin-polarised): 31 s on 4 vCPUs (AMD EPYC)."]}}